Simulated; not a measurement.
{"formula": "InP", "space_group": "F-43m", "property": "the optical frequencies, with the atoms that move in each", "method": {"name": "lattice dynamics at Γ, starting from the crystal as relaxed in optB88-vdW", "program": "VASP 6.6.1", "run_in": "optB88-vdW", "as_run": ["VASP calculated the vibrations at Γ from displacements in optB88-vdW, for the relaxed crystal."], "in_general": "The harmonic frequencies at the zone centre of the primitive cell are calculated in the ground state's own method and magnetic order, for a metal or an insulator. They leave out the longitudinal shift, anharmonicity and the rest of the zone, so they can't show that a crystal is stable. Against 15 or more crystals' measurements, r²SCAN's and HSE06's highest frequency was typically 2 or 3% off, more if soft. Our DFT code gives the force constants, or VASP the forces on displaced atoms, from which our own scripts take them. The scripts impose the crystal's symmetry and the acoustic sum rule, and find the modes."}, "notes": ["VASP calculated the vibrations at Γ from displacements in optB88-vdW, for the relaxed crystal."], "values": {"lowest_optical_vibration_at_Γ_in_cm⁻¹": 286, "highest_vibration_at_Γ_without_the_longitudinal_shift_in_cm⁻¹": 286}, "structure": {"cell": {"a": 5.95}, "sites": [["In", "4a", 0, 0, 0], ["P", "4c", 0.25, 0.25, 0.25]], "relaxed_in": "optB88-vdW", "starting_structure": "a measured one from the Crystallography Open Database"}, "notes_on_the_results": {"notes": ["Optical vibrations at Γ in cm⁻¹: 286 (×3). Its kinetic energy is 79% P and 21% In. In a polar crystal these are the transverse frequencies.", "Each element's frequency in cm⁻¹, if one of its atoms moved in every primitive cell, all in step, with the other atoms held, as a root mean square over sites and directions: In 132 and P 254. The root mean square of all the frequencies at Γ, with the three acoustic ones as zero, is 203 cm⁻¹."]}, "run_times": {"this_calculation": ["VASP, optB88-vdW forces in one displaced cell for Γ phonons, 2 runs (2 atoms, 9×9×9 k-mesh): 34 to 35 s each on 16 vCPUs (AMD EPYC)."]}}